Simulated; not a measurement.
{"formula": "CaHgPb", "space_group": "P6_3/mmc", "property": "surface energy and work function", "of": {"face": "(1 0 -1 0)", "termination": "half a plane of Ca, with HgPb at 1.44 Å beneath it as cut"}, "method": {"name": "r²SCAN on a slab", "program": "dft", "known_error": "In our r²SCAN tests, work functions were 0.2 eV too low on average and up to 0.7 (37 faces of 16 crystals), and five elements' mean surface energies within 21% of measurement; compounds' are untested."}, "notes": ["The surface stress is rough: in our test on one face of a metal, it went from 0.8 to 1.9 N/m with the mesh and the thickness.", "The cut leaves half of one plane on each side, and a face that ends in a whole plane can have very different values.", "The cut breaks 15.1 Ca–Hg (3.50 Å), 15.1 Ca–Pb (3.50 Å), 5.0 Ca–Ca (3.99 Å) and 5.0 Hg–Pb (2.87 Å) bonds per nm², for the two new faces together.", "The slab is bare and stoichiometric. A learned potential (PET-OMat) chose its cut and starting positions, from which r²SCAN relaxed it, with its middle held. A reconstruction may have been missed, and no other thickness was tried.", "The values leave out spin–orbit coupling.", "The remaining notes are on the crystal's structure and ground state.", "A real form can lie above another if it is made at high pressure or temperature. DFT can also misrank two forms, as r²SCAN puts rutile above anatase, and hcp Co above bcc."], "caution": "Some of these results are doubtful; see the notes after them.", "values": {"surface_energy_J_per_m2": 0.46, "work_function_eV": 2.72, "tensile_surface_stress_averaged_over_directions_N_per_m": 0.2, "outer_atoms_move_out_from_slab_middle_A": {"Ca": -0.6}}, "structure": {"cell": {"a": 4.974, "c": 7.978}, "sites": [["Ca", "2a", 0, 0, 0], ["Hg", "2c", "1/3", "2/3", 0.25], ["Pb", "2d", "1/3", "2/3", 0.75]], "relaxed_in": "r²SCAN", "starting_structure": "a calculated one from the Materials Project", "slab": {"atoms": 24, "thickness_A": 17.2, "surface_cell": {"a": 4.97, "b": 7.98, "gamma": 90.0}}}, "ground_state": {"method": "r²SCAN", "program": "dft", "energy_above_hull_meV_per_atom": 96, "magnetic_order": "none"}, "notes_on_the_results": {"notes": ["Relaxed in a learned potential, the crystal itself gains a little by distorting, which may have lowered this surface energy by up to 0.03 J/m².", "Another cut of this face gives 0.64 J/m².", "The remaining notes are on the crystal's structure and ground state.", "The crystal lies 96 meV per atom above another structure of this formula, one built by analogy with a form of CaHgSn, in space group P6_3mc."]}, "run_times": {"this_property": ["The learned potential PET-OMat, first guess at the structure, which DFT may not use (6 atoms): 7 s on 4 vCPUs (Intel Xeon).", "The learned potential PET-OMat, screening and relaxations of candidate slabs, 4 runs (at most 112 atoms): from 46 s (1 face) to 5.2 min (13 faces) on 16 vCPUs, summing to 8.9 min.", "r²SCAN relaxation in a fixed cell, 5 runs (cell with vacuum): from 18 s (12 atoms, 64 k-points, 5 steps) to 86 s (48 atoms, 15 k-points, 7 steps) on 16 vCPUs (AMD EPYC), summing to 4.8 min.", "r²SCAN single point, 5 runs: from 18 s (12 atoms, 693 k-points) to 76 s (24 atoms, 77 k-points, cell with vacuum) on 16 vCPUs, summing to 4.0 min.", "r²SCAN single point, 4 runs: from 14 s (6 atoms, 1,089 k-points) to 50 s (6 atoms, 1,470 k-points) on 4 vCPUs (AMD EPYC), summing to 2.4 min.", "Together these used 4.9 vCPU-hours.", "These runs were for 5 cuts of its faces together."]}}